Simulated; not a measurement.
{"formula": "C30H22Cl2CuN2O12", "space_group": "P-1", "property": "electric field gradients and quadrupole couplings", "method": {"name": "r²SCAN+rVV10", "program": "dft", "known_error": "In our tests on 74 crystals, none a known magnet or with a U, 83 quadrupole couplings lay typically 10% from the measured ones, but small ones can be far off, and in four salts with nearly degenerate d orbitals Fe's Mössbauer splittings were mostly 1.6 to 3 times too large."}, "notes": ["The gradients are for atoms at rest. Vzz is the tensor's principal value of largest size. A coupling is the size of eQVzz/h, for the isotope's tabulated quadrupole moment Q (Stone, IAEA, INDC(NDS)-0833, 2021). A site's number counts its element's sites in the structure's order.", "The gradients are those of the magnetic state, whose order, uneven filling of the orbitals or slight distortion can give a site a gradient or an asymmetry that the structure's symmetry forbids. Where it makes a site's atoms differ, the largest is given. An NQR line leaves out the hyperfine field of that order, which would split it.", "Our tests had no ²H, and no ¹⁴N in a molecule. Where water or a CH₃, NH₃ or NH₄ group turns, a measured coupling is an average, and can be far smaller.", "The remaining notes are on the crystal's structure and ground state.", "Without a U, the gap in r²SCAN+rVV10 of a compound with moments on an open d shell can be several times too narrow.", "r²SCAN+rVV10 can choose the wrong magnetic order, or give one to a crystal that really has none."], "caution": "Some of these results are doubtful; see the notes after them.", "values": {"sites": {"N": {"Vzz_1e21_V_per_m2": -6.49, "asymmetry": 0.61, "isotope": "14N", "quadrupole_coupling_size_MHz": 3.21, "highest_NQR_line_MHz": 2.9}, "H1": {"Vzz_1e21_V_per_m2": 2.77, "asymmetry": 0.04, "isotope": "2H", "quadrupole_coupling_size_MHz": 0.191, "highest_NQR_line_MHz": 0.145}, "H2": {"Vzz_1e21_V_per_m2": 2.86, "asymmetry": 0.05, "isotope": "2H", "quadrupole_coupling_size_MHz": 0.197, "highest_NQR_line_MHz": 0.151}, "H3": {"Vzz_1e21_V_per_m2": 2.83, "asymmetry": 0.05, "isotope": "2H", "quadrupole_coupling_size_MHz": 0.196, "highest_NQR_line_MHz": 0.149}, "H4": {"Vzz_1e21_V_per_m2": 3.05, "asymmetry": 0.09, "isotope": "2H", "quadrupole_coupling_size_MHz": 0.211, "highest_NQR_line_MHz": 0.163}, "H5": {"Vzz_1e21_V_per_m2": 2.9, "asymmetry": 0.06, "isotope": "2H", "quadrupole_coupling_size_MHz": 0.201, "highest_NQR_line_MHz": 0.153}, "H6": {"Vzz_1e21_V_per_m2": 2.86, "asymmetry": 0.06, "isotope": "2H", "quadrupole_coupling_size_MHz": 0.198, "highest_NQR_line_MHz": 0.151}, "H7": {"Vzz_1e21_V_per_m2": 2.87, "asymmetry": 0.05, "isotope": "2H", "quadrupole_coupling_size_MHz": 0.199, "highest_NQR_line_MHz": 0.151}, "H8": {"Vzz_1e21_V_per_m2": 2.74, "asymmetry": 0.05, "isotope": "2H", "quadrupole_coupling_size_MHz": 0.189, "highest_NQR_line_MHz": 0.144}, "H9": {"Vzz_1e21_V_per_m2": 3.07, "asymmetry": 0.11, "isotope": "2H", "quadrupole_coupling_size_MHz": 0.212, "highest_NQR_line_MHz": 0.164}, "H10": {"Vzz_1e21_V_per_m2": 2.92, "asymmetry": 0.07, "isotope": "2H", "quadrupole_coupling_size_MHz": 0.202, "highest_NQR_line_MHz": 0.155}, "H11": {"Vzz_1e21_V_per_m2": 2.92, "asymmetry": 0.07, "isotope": "2H", "quadrupole_coupling_size_MHz": 0.202, "highest_NQR_line_MHz": 0.155}, "Cu": {"Vzz_1e21_V_per_m2": -10.8, "asymmetry": 0.49, "Vzz_axis": "at 89° to its shortest bond (to O)", "isotope": "63Cu", "quadrupole_coupling_size_MHz": 57.2, "highest_NQR_line_MHz": 29.7}, "C1": {"Vzz_1e21_V_per_m2": 3.53, "asymmetry": 0.04}, "C2": {"Vzz_1e21_V_per_m2": 1.83, "asymmetry": 0.43}, "C3": {"Vzz_1e21_V_per_m2": 2.88, "asymmetry": 0.16}, "C4": {"Vzz_1e21_V_per_m2": 3.97, "asymmetry": 0.6}, "C5": {"Vzz_1e21_V_per_m2": 3.88, "asymmetry": 0.15}, "C6": {"Vzz_1e21_V_per_m2": 3.05, "asymmetry": 0.2}, "C7": {"Vzz_1e21_V_per_m2": 3.15, "asymmetry": 0.1}, "C8": {"Vzz_1e21_V_per_m2": 3.36, "asymmetry": 0.32}, "C9": {"Vzz_1e21_V_per_m2": 3.29, "asymmetry": 0.03}, "C10": {"Vzz_1e21_V_per_m2": -3.94, "asymmetry": 0.49}, "C11": {"Vzz_1e21_V_per_m2": 1.65, "asymmetry": 0.97}, "C12": {"Vzz_1e21_V_per_m2": 2.31, "asymmetry": 0.41}, "C13": {"Vzz_1e21_V_per_m2": 1.9, "asymmetry": 0.98}, "C14": {"Vzz_1e21_V_per_m2": 3.15, "asymmetry": 0.22}, "C15": {"Vzz_1e21_V_per_m2": -3.81, "asymmetry": 0.13}, "O1": {"Vzz_1e21_V_per_m2": 19.7, "asymmetry": 0.06, "isotope": "17O", "quadrupole_coupling_size_MHz": 12.2, "highest_NQR_line_MHz": 3.65}, "O2": {"Vzz_1e21_V_per_m2": -10.7, "asymmetry": 0.81, "isotope": "17O", "quadrupole_coupling_size_MHz": 6.64, "highest_NQR_line_MHz": 1.81}, "O3": {"Vzz_1e21_V_per_m2": 19.9, "asymmetry": 0.1, "isotope": "17O", "quadrupole_coupling_size_MHz": 12.3, "highest_NQR_line_MHz": 3.7}, "O4": {"Vzz_1e21_V_per_m2": 19.4, "asymmetry": 0.04, "isotope": "17O", "quadrupole_coupling_size_MHz": 12.0, "highest_NQR_line_MHz": 3.6}, "O5": {"Vzz_1e21_V_per_m2": 15.7, "asymmetry": 0.17, "isotope": "17O", "quadrupole_coupling_size_MHz": 9.69, "highest_NQR_line_MHz": 2.89}, "O6": {"Vzz_1e21_V_per_m2": 19.3, "asymmetry": 0.06, "isotope": "17O", "quadrupole_coupling_size_MHz": 12.0, "highest_NQR_line_MHz": 3.59}, "Cl": {"Vzz_1e21_V_per_m2": 1.17, "asymmetry": 0.47, "isotope": "35Cl", "quadrupole_coupling_size_MHz": 2.32, "highest_NQR_line_MHz": 1.2}}}, "structure": {"cell": {"a": 5.407, "b": 11.323, "c": 11.721, "alpha": 103.43, "beta": 101.2, "gamma": 96.87}, "sites": [["N", "2i", 0.2514, 0.1554, 0.0728], ["H", "2i", 0.0804, 0.2308, 0.7001], ["H", "2i", 0.1053, 0.6232, 0.563], ["H", "2i", 0.2096, 0.5725, 0.2109], ["H", "2i", 0.1696, 0.2145, 0.0287], ["H", "2i", 0.1965, 0.4962, 0.9432], ["H", "2i", 0.2524, 0.5109, 0.4035], ["H", "2i", 0.2892, 0.9118, 0.4432], ["H", "2i", 0.2947, 0.9727, 0.663], ["H", "2i", 0.4254, 0.149, 0.0515], ["H", "2i", 0.4336, 0.3263, 0.6264], ["H", "2i", 0.4491, 0.3701, 0.0881], ["Cu", "1a", 0, 0, 0], ["C", "2i", 0.0531, 0.5139, 0.2267], ["C", "2i", 0.0607, 0.1461, 0.359], ["C", "2i", 0.0765, 0.4793, 0.3342], ["C", "2i", 0.0692, 0.1159, 0.2341], ["C", "2i", 0.0735, 0.2089, 0.6043], ["C", "2i", 0.1243, 0.596, 0.6465], ["C", "2i", 0.1351, 0.8729, 0.4774], ["C", "2i", 0.14, 0.9062, 0.5987], ["C", "2i", 0.1746, 0.5255, 0.8608], ["C", "2i", 0.2611, 0.2323, 0.441], ["C", "2i", 0.2627, 0.1881, 0.1996], ["C", "2i", 0.2729, 0.262, 0.5642], ["C", "2i", 0.351, 0.64, 0.7362], ["C", "2i", 0.3753, 0.6022, 0.8429], ["C", "2i", 0.4434, 0.2772, 0.2845], ["O", "2i", 0.0475, 0.728, 0.093], ["O", "2i", 0.0883, 0.9705, 0.8435], ["O", "2i", 0.3279, 0.8743, 0.0428], ["O", "2i", 0.3427, 0.8817, 0.2477], ["O", "2i", 0.4483, 0.2939, 0.4029], ["O", "2i", 0.4912, 0.7196, 0.1267], ["Cl", "2i", 0.3043, 0.8002, 0.129]], "relaxed_in": "r²SCAN+rVV10", "starting_structure": "a measured one from the Crystallography Open Database"}, "ground_state": {"method": "r²SCAN+rVV10", "program": "dft", "energy_above_hull_meV_per_atom": 462, "magnetic_order": "ferromagnetic", "kind_of_order_is_decided_in_this_method": false}, "notes_on_the_results": {"notes": ["By Löwdin's projections, Cu's d orbitals hold 9.30 electrons, and dxy + dx²−y² − (dxz + dyz)/2 − dz² is −0.60, with z along the axis of Vzz. These counts move charge from anions to cations, so they compare only between sites with like neighbours, and to about 0.03 electron. A positive imbalance makes Vzz more positive, but uneven p orbitals, which aren't counted, often outweigh it.", "Where the asymmetry is near 1, Vzz's sign and axis say little.", "The remaining notes are on the crystal's structure and ground state.", "The magnetic order is undecided, since the lowest states are too close to rank with confidence."]}, "run_times": {"this_property": ["r²SCAN+rVV10 single point with electric field gradients (69 atoms, 72 k-points, spin-polarised): 73 s on 16 vCPUs (AMD EPYC).", "r²SCAN+rVV10 single point (69 atoms, 72 k-points, spin-polarised): 3.8 min on 16 vCPUs (Intel Xeon).", "Together these used 81 vCPU-minutes."]}}